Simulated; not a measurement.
{"formula": "Cs2NaVO4", "space_group": "P2_1/m", "property": "Seebeck coefficient against doping and temperature", "of": {"carriers": "holes"}, "method": {"name": "Boltzmann equation at a constant relaxation time, on HSE06's bands with spin–orbit coupling, as our own script fitted them to its levels and r²SCAN's", "program": "The DFT code and BoltzTraP2 26.3.1", "known_error": "In our only tests with gaps over 1 eV in r²SCAN, on three oxides and TiCoSb, whose gaps reach 2.2 eV, it fell short of all 14 measured coefficients, typically by a third. Our checks add no k-points between the lines that a note describes, so a value can occasionally be off by several times what they show, above all where many bands cross near an edge, as in a supercell."}, "notes": ["Each mass is that of one parabolic band with as many holes and the same conductivity or Seebeck coefficient.", "The values without an axis are for grains of all orientations side by side. In so low a symmetry the axes are the conductivity's principal ones, which are found anew at each doping and temperature.", "While one sign of carrier conducts, the coefficient depends on how the relaxation time changes with energy, and not on its length. The second set of values has scattering in proportion to the density of states, which in doped crystals missed measurements by more, nearly always falling short, and sometimes had the wrong sign.", "Doping only moves the Fermi level in the static crystal's bands, which is crude at 10²¹ per cm³. Phonon drag and polarons are left out, and whether the crystal can be so doped or so heated isn't calculated.", "The remaining notes are on the crystal's structure and ground state.", "In a chromate or an alkali metal's vanadate, the gap in r²SCAN can be too wide, as four were by 15 to 23% in our tests."], "caution": "Some of these results are doubtful; see the notes after them.", "values": {"net_doping_per_cm3": [1e+18, 1e+19, 1e+20, 1e+21], "seebeck_coefficient_microvolt_per_K": {"300 K": [810, 612, 414, 222], "600 K": [872, 673, 475, 277], "900 K": [893, 695, 496, 297]}, "seebeck_coefficient_with_scattering_by_density_of_states_microvolt_per_K": {"300 K": [754, 556, 359, 176], "600 K": [852, 654, 456, 262], "900 K": [887, 689, 491, 293]}, "seebeck_coefficient_by_axis_microvolt_per_K": {"best conducting": {"300 K": [789, 591, 393, 204], "600 K": [869, 671, 473, 276], "900 K": [897, 698, 500, 301]}, "second": {"300 K": [842, 643, 445, 245], "600 K": [869, 671, 472, 271], "900 K": [884, 686, 487, 287]}, "third": {"300 K": [828, 630, 432, 240], "600 K": [887, 689, 490, 292], "900 K": [902, 704, 505, 305]}}, "conductivity_over_relaxation_time_1e18_per_ohm_m_s": {"300 K": [0.0034, 0.034, 0.33, 3.1], "600 K": [0.0024, 0.024, 0.24, 2.3], "900 K": [0.0019, 0.019, 0.19, 1.9]}, "conductivity_over_relaxation_time_by_axis_1e18_per_ohm_m_s": {"best conducting": {"300 K": [0.0058, 0.058, 0.58, 5.1], "600 K": [0.0038, 0.038, 0.38, 3.6], "900 K": [0.003, 0.03, 0.3, 3.0]}, "second": {"300 K": [0.0031, 0.031, 0.31, 3.2], "600 K": [0.0025, 0.025, 0.25, 2.4], "900 K": [0.0019, 0.019, 0.19, 1.8]}, "third": {"300 K": [0.0011, 0.011, 0.11, 1.1], "600 K": [0.00094, 0.0094, 0.093, 0.92], "900 K": [0.00079, 0.0079, 0.079, 0.78]}}, "fermi_level_below_the_valence_band_top_eV": {"300 K": [-0.18, -0.13, -0.07, 0.0], "600 K": [-0.43, -0.31, -0.19, -0.06], "900 K": [-0.68, -0.5, -0.32, -0.14]}, "conductivity_mass_in_electron_masses": {"300 K": [8.4, 8.4, 8.5, 9.0], "600 K": [12, 12, 12, 12], "900 K": [15, 15, 15, 15]}, "seebeck_mass_in_electron_masses": {"300 K": [12, 12, 12, 12], "600 K": [9.3, 9.3, 9.3, 9.1], "900 K": [7.4, 7.4, 7.3, 7.2]}, "highest_power_factor_over_relaxation_time_1e10_W_per_m_K2_s": {"300 K": 15, "600 K": 18, "900 K": 16}, "doping_at_that_power_factor_per_cm3": {"300 K": 1e+21, "600 K": 1e+21, "900 K": 1e+21}, "seebeck_coefficient_at_that_power_factor_microvolt_per_K": {"300 K": 222, "600 K": 277, "900 K": 297}, "gap_of_these_bands_eV": 5.58}, "structure": {"cell": {"a": 6.054, "b": 6.164, "c": 8.32, "beta": 92.99}, "sites": [["Cs", "2e", 0.1545, 0.25, 0.1829], ["Cs", "2e", 0.6996, 0.25, 0.4883], ["Na", "2e", 0.6291, 0.25, 0.9743], ["V", "2e", 0.2063, 0.25, 0.7594], ["O", "2e", 0.1987, 0.25, 0.5538], ["O", "2e", 0.9403, 0.25, 0.8229], ["O", "4f", 0.3462, 0.0251, 0.8328]], "relaxed_in": "r²SCAN", "starting_structure": "a measured one from the Crystallography Open Database"}, "ground_state": {"method": "r²SCAN", "program": "dft", "energy_above_hull_meV_per_atom": 0, "magnetic_order": "none"}, "notes_on_the_results": {"notes": ["The holes are so heavy that they may hop rather than move in bands, which the calculation assumes.", "The bands are r²SCAN's, corrected by a fit to HSE06's own levels at 36 k-points. Near the edges the fit misses a point that is left out of it by about 2 meV, on average.", "The bands have a gap of 5.58 eV, against a gap of 4.38 eV in r²SCAN with spin–orbit coupling.", "Within 0.3 eV of their top, the valence bands have maxima at the zone-boundary point k = (0.5, 0, −0.5) (one valley), at Γ (one valley, 0.03 eV lower), at Γ (one valley, 0.06 eV lower), at the zone-boundary point k = (0, 0, 0.5) (one valley, 0.09 eV lower) and further off at other points. Here k is in the reciprocal axes of the conventional cell. Valleys with a barrier of under 15 meV between them count as one. Where two bands cross, the interpolation can make the crossing look like a valley.", "The sums count the calculated bands' states within 1.2 eV of the band edges, with BoltzTraP2's limit on the Fermi function's argument (fd._FD_XMAX) set to 60. For the second set, our script finds the mean squared velocity at each energy in bins of 0.005 meV, on up to eight randomly shifted k-meshes.", "BoltzTraP2 interpolated the bands from 866 k-points that symmetry leaves distinct, and misses further points near the edges by about 1 meV. The crystal's lattice planes lie up to 8.3 Å apart, so each k-point near a band edge was put on a line of 16 across the zone, at right angles to those planes. As a check, the sums were repeated with lines of half as many, and with a Fourier series that is smoother from one line to the next, each time with other random shifts. That changes the given tables of Seebeck coefficients and conductivities by 2% or less, with a coefficient's size taken as at least 86 μV/K and at most 500.", "The highest power factor is sought among the dopings of 10¹⁷ to 10²¹ per cm³ that give the coefficient the carriers' own sign, and leave the Fermi level within 0.5 eV of the gap. At 300, 600 and 900 K it is still rising at one of those limits."]}, "run_times": {"this_property": ["r²SCAN+SOC single point with band energies, 4 runs (16 atoms, 36 k-points): from 10 s (bands at 6 k-points) to 42 s (bands at 106 k-points) on 16 vCPUs (AMD EPYC), summing to 93 s.", "Gaussian-process model of a hybrid's correction to the bands, 3 runs: 2 s each on 4 vCPUs (AMD EPYC), summing to 6 s.", "HSE06+SOC single point with band energies, 2 runs (16 atoms, 12 k-points, light settings): 90 s (bands at 12 k-points) and 2.0 min (bands at 18 k-points) on 16 vCPUs.", "r²SCAN+SOC single point with band energies, 7 runs (16 atoms, 36 k-points): from 34 s to 2.7 min (both of those: bands at 106 k-points) on 16 vCPUs (Intel Xeon), summing to 13 min.", "BoltzTraP2, band interpolation and Boltzmann transport, 3 runs (16 atoms, 18 bands): from 28 s (442 irreducible k-points) to 43 s (866 irreducible k-points) on 4 vCPUs (AMD EPYC), summing to 1.7 min.", "BoltzTraP2, band interpolation and search for valleys (16 atoms, 18 bands, 132 irreducible k-points): 3 s on 4 vCPUs (AMD EPYC).", "Together these used 4.9 vCPU-hours."]}}